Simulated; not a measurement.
{"formula": "RbAcTiS4", "space_group": "P2_1/m", "property": "band gap", "method": {"name": "HSE06, without phonons or spin–orbit coupling, but for the values that name the coupling", "program": "dft", "known_error": "In our tests on 150 semiconductors to which it gave 1 to 4 eV, HSE06 missed the measured gap by 0.3 eV on average, and was up to about 1 eV too narrow in ionic ones."}, "notes": ["HSE06's band edges were sought on its k-mesh, at points where the ground state's bands lie at or near their edges, and where its own levels pointed to a narrower gap. So a place that symmetry doesn't fix is usually taken from those bands, and is only rough.", "The change that spin–orbit coupling makes to the gap is from HSE06 made self-consistent with it.", "Coordinates of k are in the reciprocal axes of the conventional cell."], "values": {"band_gap_eV": 3.23, "gap_type": "indirect", "valence_top_at": "near k = (0.35, 0, 0.31)", "conduction_bottom_at": "zone-boundary point k = (0.5, 0, 0)", "least_direct_gap_eV": 3.3, "least_direct_gap_at": "near k = (0.25, 0, 0.06)", "band_gap_with_spin_orbit_eV": 3.23, "least_direct_gap_with_spin_orbit_eV": 3.29}, "structure": {"cell": {"a": 6.985, "b": 6.736, "c": 9.031, "beta": 108.01}, "sites": [["Rb", "2e", 0.2166, 0.25, 0.4327], ["Ac", "2e", 0.2663, 0.25, 0.9467], ["Ti", "2e", 0.709, 0.25, 0.8096], ["S", "2e", 0.8977, 0.25, 0.062], ["S", "2e", 0.9101, 0.25, 0.6585], ["S", "4f", 0.5061, 0.0067, 0.2253]], "relaxed_in": "r²SCAN+rVV10", "starting_structure": "a calculated one from the Alexandria database"}, "ground_state": {"method": "r²SCAN+rVV10", "program": "dft", "energy_above_hull_meV_per_atom": 0, "band_gap_eV": 2.56, "band_gap_with_spin_orbit_eV": 2.56, "magnetic_order": "none"}, "notes_on_the_results": {"notes": ["At their nearest, the two edges' k-points lie 0.22 Å⁻¹ apart."]}, "run_times": {"this_property": ["HSE06 single point with band energies (14 atoms, 24 k-points, bands at 7 k-points): 42 s on 32 vCPUs (Intel Xeon).", "HSE06 single point with band energies (14 atoms, 12 k-points, bands at 4 k-points): 14 s on 16 vCPUs (AMD EPYC).", "HSE06+SOC single point with band energies (14 atoms, 12 k-points, bands at 4 k-points): 10 min on 32 vCPUs (Intel Xeon).", "Together these used 6.0 vCPU-hours."]}}